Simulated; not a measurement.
{"formula": "GaTaO4", "space_group": "C2/m", "property": "electronic permittivity and Born charges", "method": {"name": "HSE06 perturbation theory, with the ions held, on the structure from r²SCAN", "program": "dft", "known_error": "In our tests of HSE06 on 19 crystals without moments, the electronic permittivity was typically 2% from the measured one, and at worst 35% too low."}, "notes": ["The indices and the reflectance, at normal incidence, hold well below the gap and above the vibrations, and the polarisability is by Clausius and Mossotti's relation. A single permittivity is a mean over directions, and the single index and the reflectance follow from the mean electronic permittivity. The principal indices are listed lowest first, and the birefringence is their spread.", "Tensors have x along a and y in the plane of a and b, and a Born tensor is that of the atom at its site's listed position, with a row for each direction of the field. An element's sites are numbered in the structure's order.", "The structure's stability wasn't tested in HSE06.", "The values leave out spin–orbit coupling.", "The remaining notes are on the crystal's structure and ground state.", "In a wide-gap oxide of Ti, V, Nb, Ta, Mo or W, the gap in r²SCAN is typically 0 to 15% below the measured edge of absorption, by our tests."], "caution": "Some of these results are doubtful; see the notes after them.", "structure": {"cell": {"a": 12.487, "b": 3.753, "c": 6.683, "beta": 106.94}, "sites": [["Ga", "4i", 0.0938, 0, 0.1951], ["Ta", "4i", 0.1911, 0, 0.769], ["O", "4i", 0.0647, 0, 0.8818], ["O", "4i", 0.1259, 0, 0.4925], ["O", "4i", 0.2722, 0, 0.1543], ["O", "4i", 0.3556, 0, 0.7932]], "relaxed_in": "r²SCAN", "starting_structure": "a calculated one from the Alexandria database"}, "values": {"electronic_permittivity": 3.73, "refractive_index": 1.93, "principal_refractive_indices": [1.902, 1.935, 1.956], "birefringence": 0.054, "reflectance_below_the_gap": 0.101, "electronic_polarisability_Å3_per_formula_unit": 8.52, "electronic_permittivity_tensor": [[3.7, 0, -0.1], [0, 3.74, 0], [-0.1, 0, 3.74]], "born_charges_e": [{"site": "Ga", "mean": 3.69, "tensor": [[3.82, 0, 0], [0, 3.28, 0], [-0.14, 0, 3.96]]}, {"site": "Ta", "mean": 5.52, "tensor": [[5.3, 0, -0.41], [0, 6.21, 0], [-0.28, 0, 5.05]]}, {"site": "O1", "mean": -2.43, "tensor": [[-3.96, 0, 0.62], [0, -1.23, 0], [0.6, 0, -2.09]]}, {"site": "O2", "mean": -1.99, "tensor": [[-1.01, 0, -0.01], [0, -1.01, 0], [-0.22, 0, -3.96]]}, {"site": "O3", "mean": -2.6, "tensor": [[-1.44, 0, -0.05], [0, -4.68, 0], [-0.04, 0, -1.69]]}, {"site": "O4", "mean": -2.19, "tensor": [[-2.71, 0, -0.15], [0, -2.57, 0], [0.08, 0, -1.28]]}]}, "ground_state": {"method": "r²SCAN", "program": "dft", "energy_above_hull_meV_per_atom": 58, "magnetic_order": "none"}, "notes_on_the_results": {"notes": ["Those differ slightly, which adds to the error of any difference between the runs, and can by itself fail a check.", "The field's first k-mesh was too coarse, so HSE06's response is from a finer one.", "The remaining notes are on the crystal's structure and ground state.", "The crystal lies 58 meV per atom above another structure of this formula, one built by analogy with a form of InTaO₄, in space group P2/c."]}, "run_times": {"this_property": ["HSE06 single point (12 atoms, 16 k-points): 10 s on 16 vCPUs (AMD EPYC).", "HSE06 DFPT permittivity and Born charges with their ground state (12 atoms, 16 k-points): 3.9 min on 16 vCPUs (AMD EPYC).", "HSE06 DFPT permittivity and Born charges with their ground state (12 atoms, 72 k-points, further k-points of its own for the field's response): 1.7 min on 16 vCPUs (AMD EPYC).", "Together these used 92 vCPU-minutes."]}}